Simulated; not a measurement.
{"material": "amorphous Hf₇₉Al₁₅La₆ oxide", "nominal_atomic_percent": {"Al": 5.18, "Hf": 27.29, "La": 2.07, "O": 65.46}, "how_its_cells_were_made": "The learned potential PET-MAD-S 1.6 cooled 6 melts of about 100 atoms (starting temperature 4200 to 4500 K) at 93 to 290 K/ps, with its pressure corrected to DFT's, to 45% of their starting temperature, and then to 300 K in a few ps. VASP, in r²SCAN+rVV10 without spin, then relaxed each glass's atoms and volume at 0 K. Springs kept the hot anions from pairing. So fast a quench leaves more disorder than a real glass has, and the composition may really crystallise or unmix.", "cell": "Number 1 of 6. One cell's values scatter about the glass's.", "atoms_in_the_cell": {"Al": 6, "Hf": 27, "La": 2, "O": 66}, "structure": {"method": "A learned potential's quench, last relaxed in r²SCAN+rVV10 by our DFT code.", "cubic_cell_side_angstrom": 10.803, "positions_angstrom": {"Al": [[4.57, 1.28, 8.68], [3.2, 1.75, 5.96], [6.83, 10.18, 9.73], [2.0, 9.83, 2.52], [8.72, 5.42, 10.62], [6.17, 10.72, 4.72]], "Hf": [[9.45, 3.32, 7.86], [1.46, 4.8, 6.84], [0.17, 0.65, 0.43], [4.6, 6.26, 4.82], [3.51, 10.0, 10.64], [1.41, 6.85, 4.17], [9.57, 8.58, 9.43], [9.94, 9.7, 3.67], [6.42, 5.03, 2.32], [8.06, 2.07, 2.63], [7.54, 7.68, 4.22], [0.16, 3.51, 2.01], [8.76, 0.14, 6.93], [1.34, 10.71, 8.18], [7.03, 9.9, 1.78], [7.18, 2.47, 10.14], [3.03, 4.0, 3.27], [6.98, 6.06, 7.08], [0.35, 2.06, 5.21], [4.15, 1.1, 2.5], [9.08, 4.66, 4.61], [2.21, 7.46, 8.78], [2.99, 9.55, 5.47], [5.7, 6.98, 10.48], [9.8, 6.77, 2.06], [9.88, 7.73, 6.57], [2.75, 6.76, 1.21]], "La": [[2.71, 3.74, 10.41], [5.99, 2.97, 5.57]], "O": [[7.3, 0.81, 5.72], [2.47, 0.37, 1.16], [3.85, 2.26, 4.41], [9.45, 7.04, 10.76], [8.01, 1.76, 8.41], [10.36, 9.64, 7.49], [1.4, 2.7, 3.52], [4.98, 4.47, 3.68], [8.6, 9.13, 5.54], [1.06, 2.56, 0.49], [5.2, 10.54, 9.25], [0.33, 10.32, 2.21], [1.98, 6.12, 10.32], [2.93, 0.88, 9.19], [10.05, 7.68, 4.07], [0.14, 0.97, 9.3], [0.58, 6.51, 6.02], [3.2, 7.6, 5.25], [8.44, 8.43, 2.37], [3.84, 2.87, 1.69], [8.01, 9.82, 8.52], [8.19, 5.93, 3.13], [8.47, 0.12, 2.81], [5.89, 6.8, 3.28], [7.42, 3.71, 3.8], [7.96, 4.18, 6.65], [4.63, 5.76, 0.9], [10.72, 5.26, 3.5], [10.43, 3.92, 5.95], [4.48, 1.96, 7.11], [4.72, 10.47, 5.65], [9.68, 2.77, 3.73], [8.53, 6.39, 5.62], [6.12, 1.14, 3.29], [8.53, 7.25, 7.99], [1.92, 2.87, 6.4], [5.38, 5.05, 6.28], [2.8, 5.83, 7.83], [2.54, 5.04, 5.04], [2.94, 8.73, 1.5], [6.76, 8.74, 0.01], [6.42, 9.36, 3.67], [8.39, 4.11, 9.54], [6.03, 6.19, 8.8], [0.24, 7.48, 8.44], [7.26, 0.6, 0.19], [3.12, 10.62, 3.62], [9.67, 9.92, 0.02], [1.94, 0.48, 6.13], [10.21, 0.3, 4.99], [6.16, 7.4, 5.78], [5.29, 2.57, 9.66], [0.92, 7.24, 2.1], [10.13, 1.64, 6.99], [1.89, 4.66, 1.67], [3.16, 6.25, 3.13], [9.58, 2.0, 1.25], [3.92, 7.98, 10.07], [7.19, 5.89, 0.58], [2.5, 9.07, 7.42], [9.71, 4.86, 1.16], [5.03, 10.48, 1.29], [7.03, 3.23, 1.27], [1.62, 9.46, 9.83], [1.36, 8.98, 4.15], [0.36, 4.14, 8.45]]}}, "density": {"method": "The volume that VASP's r²SCAN+rVV10 gave after the learned potential's quench.", "known_error": "It was 4% from the measured density (root mean square) in 45 oxide glasses and dense films.", "g_per_cm3": 8.32}, "thermal_conductivity": {"method": "Calculated by the harmonic theory of Allen and Feldman, in r²SCAN+rVV10 without spin, by our plane-wave PAW DFT code. That relaxed the cell's atoms again at its volume, to 0.003 eV/Å, and found its force constants by perturbation theory, at 500 eV and Γ. They were interpolated to 4×4×4 wavevectors, with the long-ranged forces of the Born charges. A mode's diffusivity sums its couplings to the others by the heat flux, and we gave that sum's delta function a Gaussian's standard deviation of 1.2 meV, which is four spacings of the lower half of the modes. The modes have Bose–Einstein statistics, and the structure is frozen at every temperature. Anharmonicity, the long free paths of sound waves, any electrons' heat and a film's interfaces are left out.", "known_error": "It usually reads low, and it failed its check on films. For about 55 bulk oxide glasses at room temperature, it gave a median 0.8 of the measured value, and 0.65 to 1.1 for eight in ten. About a quarter of those were measured as diffusivities, which we multiplied by our own heat capacities. For 19 oxide and nitride films the median was 0.8 too, but that range was 0.5 to 1.6, and it predicted the changes between one laboratory's films no better than assuming none. In–Zn and In–Ga–Zn oxides read 0.45 to 0.75, and no oxide of Hf or Zr could be checked. Other temperatures are nearly unchecked, and the cold values can be much lower still, as Si₃N₄'s was at 100 K.", "at_300_k_w_per_m_k": 0.785, "along_x_y_and_z_at_300_k_w_per_m_k": [0.783, 0.8, 0.773], "by_temperature_w_per_m_k": {"100 K": 0.375, "150 K": 0.523, "200 K": 0.638, "250 K": 0.723, "300 K": 0.785, "400 K": 0.864, "500 K": 0.909, "600 K": 0.935}}, "dielectric_response": {"method": "Perturbation theory in r²SCAN+rVV10 by our DFT code, on a shifted 2×2×2 mesh, with the ions' part from the harmonic modes at Γ. One soft mode can dominate that part in a cell.", "known_error": "These weren't themselves checked against measurements. In 356 oxide cells both constants were a median 2% above those of a method in VASP, whose static constant erred by about 25% against measured oxides. That one was 1.6 to 1.8 times too high for five of nine films with much La or Zr, and only 0.4 to 0.6 of the four highest measured constants, those of Nb₂O₅, SrTa₂O₆, LaLuO₃ and a bismuth borate.", "electronic_dielectric_constant": 4.06, "static_dielectric_constant": 18.0, "mean_born_charges_e": {"Al": 2.89, "Hf": 4.86, "La": 4.26, "O": -2.38}}, "notes_on_the_results": {"remarks": ["1 of the 6 melts showed Bragg peaks at first, and ended amorphous only when cooled again, faster."]}, "run_times": ["r²SCAN+rVV10 relaxation, perturbation theory with a field and Allen–Feldman sums in our DFT code (101 atoms): 843 s on 16 vCPUs (AMD EPYC)."]}